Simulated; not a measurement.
{"formula": "NaSbS2", "space_group": "C2/c", "property": "relaxed structure and ground state", "method": {"name": "rVV10", "program": "VASP 6.6.1", "in_general": "The crystal is relaxed with density functional theory in VASP, a plane-wave PAW code, using rVV10, a nonlocal van der Waals functional, with spin. DFT starts from a learned potential's guess (PET-MAD or PET-OMat) where that lies near the starting structure, and from the starting structure too where the guess goes far. A few collinear magnetic orders are tried wherever a moment survives, and the relaxation keeps the starting symmetry unless such an order lowers it. All this is at 0 K, for perfectly ordered crystals, without zero-point energy, spin–orbit coupling or a Hubbard U. VASP gives the energies, forces and stresses, and our own optimiser moves the atoms and the cell, with the stress corrected for the finite cutoff.", "caveats": ["It was published in P-1, but has C2/c within 0.1 Å."]}, "values": {"volume_Å3_per_atom": 24.24, "density_g_per_cm3": 3.58, "formation_energy_eV_per_atom": -0.754, "band_gap_eV": 0.66, "least_direct_gap_eV": 0.79, "magnetic_order": "none"}, "structure": {"cell": {"a": 8.178, "b": 8.259, "c": 6.951, "beta": 124.29}, "sites": [["Na", "4e", 0, 0.1317, 0.25], ["Sb", "4e", 0, 0.6021, 0.25], ["S", "8f", 0.2279, 0.4031, 0.2411]], "relaxed_in": "rVV10", "starting_structure": "a measured one from the Crystallography Open Database", "before_relaxation": {"space_group": "P-1", "cell": {"a": 5.825, "b": 5.828, "c": 6.833, "alpha": 113.46, "beta": 113.48, "gamma": 90.07}, "sites": [["Na", "2i", 0.1338, 0.3684, 0.2495], ["Sb", "2i", 0.3972, 0.1027, 0.75], ["S", "2i", 0.1907, 0.8681, 0.2594], ["S", "2i", 0.3681, 0.6909, 0.7601]]}}, "measured": ["Measured at an unlisted temperature, in space group P-1: a = 5.825 Å, b = 5.828 Å, c = 6.833 Å, α = 113.46°, β = 113.48° and γ = 90.07° (Zhurnal Strukturnoi Khimii 20, 148, 1979; COD 1530128). The relaxed volume is 1.2% larger. The relaxed crystal is more symmetric than the measured one: its cell's shape differs by strains of up to 1.6%, and its atoms are displaced by up to 0.09 Å."], "notes_on_the_results": {"notes": ["Relaxed NaSbS₂: space group C2/c, 8 atoms in the primitive cell, 24.24 Å³ per atom, 3.58 g/cm³", "The crystal began in space group P-1 with 8 atoms in the primitive cell, and ended within 0.03 Å of this higher symmetry.", "Neighbours: Na has 6 S (2 at 2.89, 2 at 2.94 and 2 at 2.95 Å) [NaS₆ octahedron, angles 81 to 98°]. Sb has 6 S (2 at 2.51, 2 at 2.82 and 2 at 3.31 Å, the nearest two 98° apart). S has 3 Sb (1 at 2.51, 1 at 2.82 and 1 at 3.31 Å) and 3 Na (1 at 2.89, 1 at 2.94 and 1 at 2.95 Å). The shortest Sb–Sb distance is 3.86 Å and Na–Sb 3.89 Å.", "DFT ends in this structure both from the starting structure and from a learned potential's guess.", "Formation energy: −0.754 eV per atom, from bcc Na (space group Im-3m), rhombohedral Sb (space group R-3m) and orthorhombic S₈ (space group Fddd).", "Magnetism: no moments survive from a start with parallel spins.", "Band gap (rVV10): 0.66 eV, indirect, from the zone-boundary point k = (0, 1, 0) to a point near k = (0.97, 0, −0.55). The least direct gap is 0.79 eV, at the zone-boundary point k = (0, 1, 0). Here k is in the reciprocal axes of the conventional cell."]}, "run_times": {"this_calculation": ["VASP, rVV10 single point, 2 runs (8 atoms, spin-polarised, light settings): 42 s (3×3×3 k-mesh) and 47 s (36 k-points) on 16 vCPUs (AMD EPYC).", "The learned potential PET-OMat, finite-difference Hessian to precondition DFT's relaxation, 5 runs (8 atoms): 10 to 13 s each on 4 vCPUs (AMD EPYC), summing to 57 s.", "VASP, rVV10 relaxation, 5 runs (8 atoms): from 2.4 min (36 k-points, 4 steps) to 5.3 min (150 k-points, 5 steps) on 16 vCPUs (AMD EPYC), summing to 20 min.", "VASP, rVV10 single point with band energies (8 atoms, 128 k-points, bands at 235 k-points): 2.4 min on 16 vCPUs (AMD EPYC).", "Together these used 6.4 vCPU-hours."]}}